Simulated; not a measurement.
{"formula": "Ti4RhIr", "space_group": "P4/mmm", "property": "Bader charges", "method": {"name": "r²SCAN, with Bader's analysis of an all-electron density by linearised augmented plane waves (LAPW), on the structure that was relaxed by PAW", "program": "The DFT code, after a first analysis in the DFT code", "known_error": "LAPW is used since a first analysis by PAW showed a very flat density between the atoms. There a small change of the density can create, remove or multiply the electrons outside the atoms, and the DFT code warns that even a small error or strain can change an atom's charge by over 1 e. We give no figure for LAPW's own error, and these values are for one functional, one volume and one k-mesh, and for its default basis. A larger basis can still change or remove a faint maximum."}, "notes": ["Sites are numbered by element in the order of the structure's list, and are given only where an element's atoms differ by 0.05 e or more.", "A Bader charge is not an oxidation state: in a salt it's usually smaller, and in an alloy it also counts how the atoms share the space.", "Our own script averages the atoms' charges, and gives any maximum of the density on a bond between two like atoms of a non-metal or metalloid to those atoms.", "Electrons between the atoms, as in an electride, count as an atom's unless the density has a maximum there.", "The values leave out spin–orbit coupling."], "values": {"mean_charges_e": {"Ti": 0.95, "Rh": -1.61, "Ir": -1.81}, "charges_of_unlike_sites_e": {"Ti1": 1.02, "Ti2": 0.89}, "mean_basin_volumes_Å3": {"Ti": 11.5, "Rh": 21.0, "Ir": 22.4}, "electrons_outside_the_atoms_per_formula_unit": 0.4}, "structure": {"cell": {"a": 3.054, "c": 9.792}, "sites": [["Ti", "2g", 0, 0, 0.3378], ["Ti", "2h", 0.5, 0.5, 0.1615], ["Rh", "1a", 0, 0, 0], ["Ir", "1d", 0.5, 0.5, 0.5]], "relaxed_in": "r²SCAN", "starting_structure": "a calculated one from the Open Quantum Materials Database"}, "ground_state": {"method": "r²SCAN", "program": "dft", "energy_above_hull_meV_per_atom": 0, "magnetic_order": "none"}, "notes_on_the_results": {"notes": ["The density has maxima away from the nuclei, whose 0.40 electrons per formula unit belong to no atom.", "Those maxima are faint: on the way to a nearby nucleus the density falls by at most 0.26%. The charges of a formula unit's atoms add up to the electrons outside the atoms, and so depend on them too.", "No other run in this record confirms LAPW's figures."]}, "run_times": {"this_property": ["r²SCAN single point with Bader charges (6 atoms, 972 k-points): 31 s on 4 vCPUs (AMD EPYC).", "r²SCAN all-electron LAPW single point with Bader charges (6 atoms, 972 k-points): 2.0 min on 4 vCPUs (Intel Xeon).", "Together these used 10 vCPU-minutes."]}}